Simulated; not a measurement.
{"formula": "SnVSe4", "space_group": "C2/m", "property": "magnetic moments under pressure", "method": {"name": "r²SCAN+rVV10, from cells of slightly less and more volume with the shape and atoms relaxed, at 0 K", "program": "dft", "known_error": "In our tests of r²SCAN on three strongly magnetic metals, the net moment's fall with pressure was within 12% of the measured one in two of them, but three times too small in YFe₂, and in 29 crystals whose d ln m/d ln V was 1 or more, another meta-GGA found no magnetic order in half, and typically differed by a factor of two in the rest."}, "notes": ["The values leave out spin–orbit coupling.", "The remaining notes are on the crystal's structure and ground state.", "Without a U, r²SCAN+rVV10 can turn an insulating sulfide or selenide with moments into a metal, as r²SCAN did GaV₄S₈ in our tests, though most such metals had no gap in HSE06 either.", "r²SCAN+rVV10 can give a metal moments that are too large, or that the real one lacks, and can choose the wrong order."], "caution": "Some of these results are doubtful; see the notes after them.", "structure": {"cell": {"a": 13.372, "b": 3.604, "c": 6.596, "beta": 118.59}, "sites": [["Sn", "2a", 0, 0, 0], ["V", "2d", 0, 0.5, 0.5], ["Se", "4i", 0.1256, 0, 0.7763], ["Se", "4i", 0.3692, 0, 0.6818]], "relaxed_in": "r²SCAN+rVV10", "starting_structure": "a calculated one from the Alexandria database"}, "values": {"log_moment_slope_with_log_volume": null, "hydrostatic_bulk_modulus_GPa": null}, "ground_state": {"method": "r²SCAN+rVV10", "program": "dft", "energy_above_hull_meV_per_atom": 77, "magnetic_order": "antiferromagnetic"}, "notes_on_the_results": {"notes": ["Under pressure the cell's shape doesn't follow smoothly, so the numbers that follow may be far off, and don't count as results. With 2% less and more volume (steps of 0.02 in ln V), and the shape and atoms relaxed, in the same magnetic order, the pressure changes by +1.00 and −0.69 GPa, which is a bulk modulus of 42.2 GPa. Each 1% of volume changes a by 1.40%, b by −0.26% and c by −0.24%, and the angles too. The integral of the spin density's size, which is 0.39 μB per atom, changes by −0.92% when squeezed and by −7.49% when stretched. Those make no single slope, as where the spin state changes. The squeezed side alone gives a d ln m/d ln V of 0.46 and the stretched side −3.74, and neither counts as a result.", "Its elastic constants didn't settle whether the structure is mechanically stable, and these results are for it with its symmetry kept."]}, "run_times": {"this_property": ["r²SCAN+rVV10 relaxation in a fixed cell, 9 runs (12 atoms, 400 k-points, spin-polarised): from 75 s (4 steps) to 4.8 min (9 steps) on 16 vCPUs, summing to 26 min."]}}